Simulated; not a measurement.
{"formula": "AlTiV2O6", "space_group": "R3", "property": "surface energy and band edges", "of": {"face": "(0 0 0 1)", "terminations": ["Ti, with 3 O at 0.93 Å beneath it as cut", "V, with 3 O at 0.92 Å beneath it as cut"]}, "method": {"name": "r²SCAN+U (U = 1.4 eV on Ti and 1 eV on V) on a slab, with HSE06 for the band edges that are marked so", "program": "dft"}, "notes": ["The cut breaks 13.9 Ti–O (2.10 Å) and 13.9 V–O (2.10 Å) bonds per nm², for the two new faces together.", "The slab's two sides differ, so its energy and stress are their means, and any pair of numbers is in the order of the terminations.", "The slab is bare and stoichiometric. A learned potential (PET-OMat) chose its cut and starting positions, from which r²SCAN+U relaxed it, with its middle held.", "The remaining notes are on the crystal's structure and ground state.", "In our tests on oxides, the gap in r²SCAN with a U missed measured ones by 0.5 eV on average, and was about as often too wide as too narrow.", "r²SCAN+U can choose the wrong magnetic order, or give one to a crystal that really has none."], "caution": "Some of these results are doubtful; see the notes after them.", "structure": {"cell": {"a": 4.993, "c": 13.724}, "sites": [["Al", "3a", 0, 0, 0], ["Ti", "3a", 0, 0, 0.4981], ["V", "3a", 0, 0, 0.2028], ["V", "3a", 0, 0, 0.7001], ["O", "9b", 0.0129, 0.3776, 0.2695], ["O", "9b", 0.0207, 0.6492, 0.7636]], "relaxed_in": "r²SCAN+U (U = 1.4 eV on Ti and 1 eV on V)", "starting_structure": "a calculated one from the Alexandria database", "slab": {"atoms": 60, "thickness_A": 27.4, "surface_cell": {"a": 4.99, "b": 4.99, "gamma": 120.0}}}, "values": {"mean_surface_energy_J_per_m2": null, "ionisation_energy_eV": null, "electron_affinity_eV": null}, "ground_state": {"method": "r²SCAN+U", "program": "dft", "energy_above_hull_meV_per_atom": 46, "magnetic_order": "antiferromagnetic"}, "notes_on_the_results": {"notes": ["Those differ slightly, which adds to the error of any difference between the runs, and can by itself fail a check.", "The slab, or the cell that it's set against, may not have kept the crystal's state of spins and orbitals, since the slab has under a quarter of that cell's gap. So its figures are unreliable, and none is given as a value.", "In the slab's middle, the orbitals that have a U started from the crystal's own filling. Near its faces they went on from a thinner slab's, which had started from that too. The free atoms were slightly shaken. Some or all of the outer Ti and V ions ended in another filling than the crystal's. The outer ions' other fillings weren't searched, and one may lie lower."], "on_the_method": {"known_error": "None applies, since it gives no value."}}, "run_times": {"this_property": ["The learned potential PET-OMat, first guess at the structure, which DFT may not use (20 atoms): 10 s on 4 vCPUs (Intel Xeon).", "The learned potential PET-OMat, screening and relaxations of candidate slabs, 5 runs: from 54 s (at most 96 atoms, 1 face) to 8.2 min (at most 200 atoms, 8 faces) on 16 vCPUs (AMD EPYC), summing to 16 min.", "r²SCAN+U single point, 29 runs (spin-polarised): from 21 s (20 atoms, 180 k-points) to 46 min (60 atoms, 121 k-points, cell with vacuum) on 16 vCPUs, summing to 4.3 h.", "r²SCAN+U single point, with its SCF unconverged, 3 runs (spin-polarised, cell with vacuum): from 56 min (120 atoms, 12 k-points) to 3.0 h (100 atoms, 55 k-points) on 32 vCPUs, summing to 5.0 h.", "r²SCAN+U single point, out of memory, 3 runs (spin-polarised, cell with vacuum): from 13 s (120 atoms, 44 k-points) to 22 s (100 atoms, 55 k-points) on 32 vCPUs, summing to 51 s.", "r²SCAN+U single point, 3 runs (spin-polarised, cell with vacuum): from 30 min (120 atoms, 12 k-points) to 2.1 h (100 atoms, 55 k-points) on 32 vCPUs, summing to 3.3 h.", "r²SCAN+U single point (60 atoms, 36 k-points, spin-polarised, cell with vacuum): 24 min on 16 vCPUs (Intel Xeon).", "r²SCAN+U relaxation in a fixed cell, 15 runs (spin-polarised): from 54 s (20 atoms, 162 k-points, 6 steps) to 31 min (120 atoms, 10 k-points, cell with vacuum, 18 steps) on 16 vCPUs, summing to 2.5 h.", "r²SCAN+U relaxation in a fixed cell (40 atoms, 25 k-points, spin-polarised, cell with vacuum, 7 steps): 21 min on 16 vCPUs (Intel Xeon).", "HSE06 single point with band energies (20 atoms, 49 k-points, bands at 1 k-point, spin-polarised): 38 s on 16 vCPUs (Intel Xeon).", "r²SCAN+U single point with band energies (20 atoms, 49 k-points, bands at 1 k-point, spin-polarised): 27 s on 4 vCPUs (Intel Xeon).", "r²SCAN+U single point with band energies, 2 runs (spin-polarised): 9 s (20 atoms, 108 k-points, bands at 1 k-point) and 13 min (120 atoms, 12 k-points, bands at 22 k-points, cell with vacuum) on 16 vCPUs (Intel Xeon).", "HSE06 single point (40 atoms, 25 k-points, spin-polarised, cell with vacuum): 18 h on 16 vCPUs (Intel Xeon).", "HSE06 single point (80 atoms, 8 k-points, spin-polarised, cell with vacuum): 3.2 h on 32 vCPUs (Intel Xeon).", "HSE06 single point, unfinished (60 atoms, 15 k-points, spin-polarised, cell with vacuum): 10 h on 16 vCPUs (Intel Xeon).", "Together these used 939 vCPU-hours.", "These runs were for 7 cuts of its faces together."]}}